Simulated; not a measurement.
{"formula": "Ba2SrAl2P4", "space_group": "C2/m", "property": "large polarons", "method": {"name": "r²SCAN+rVV10, by Fröhlich's model and Feynman's solution of it, from the band masses, the Born charges and the vibrations at Γ, with the response to a field in r²SCAN", "program": "dft", "known_error": "In our tests on six simple semiconductors and halides, the electrons' coupling lay within 20% of the value that follows from measurements in five (listed by Devreese, arXiv:cond-mat/0004497) and was half of it in CuCl (whose measured phonon we took from memory), and holes, edges of d or f bands and compounds of Pb, Bi or Po weren't tested."}, "notes": ["Masses are in electron masses, at the polar phonons' energy from each band edge, and α is the Fröhlich coupling. The model leaves out short-range forces, which can trap a carrier whatever its α.", "Here k is in the reciprocal vectors of the cell that is given."], "caution": "Some of these results are doubtful; see the notes after them.", "values": {"electron_frohlich_coupling": 0.9, "electron_polaron_binding_meV": 28, "electron_polaron_mass_m_e": 0.43, "hole_frohlich_coupling": 1.15, "hole_polaron_binding_meV": 36, "hole_polaron_mass_m_e": 0.84, "mean_longitudinal_polar_phonon_meV": 31}, "structure": {"cell": {"a": 15.961, "b": 4.06, "c": 7.732, "beta": 111.05}, "sites": [["Ba", "4i", 0.1235, 0, 0.5438], ["Sr", "2a", 0, 0, 0], ["Al", "4i", 0.3275, 0, 0.0269], ["P", "4i", 0.2125, 0, 0.1707], ["P", "4i", 0.4684, 0, 0.2558]], "relaxed_in": "r²SCAN+rVV10", "starting_structure": "a calculated one from the Alexandria database"}, "ground_state": {"method": "r²SCAN+rVV10", "program": "dft", "energy_above_hull_meV_per_atom": 30, "magnetic_order": "none"}, "notes_on_the_results": {"notes": ["ε∞ is 7.92 and ε₀ is 16.0, and 1/ε∞ − 1/ε₀, as a mean over directions, is 0.0636. The longitudinal polar modes that screen most lie between 16 and 55 meV. One mean stands for them only roughly.", "Electrons, at the zone-boundary point k = (1, 0, 0): the conductivity mass is 0.35, and α uses ⟨√m⟩² = 0.43. Summed over the polar modes, α is 0.90, and with a mean phonon of 31 meV the length √(ħ/2mω) is 17.1 Å. The polaron is bound by 28.0 meV, and its mass is 0.43. With the band's anisotropy, the coupling is taken to add to the polaron's mass as α = 1.10 would in a round band. By direction and band, the masses run from about 0.17 to 1.1 or more, so one mass stands for them only roughly.", "Holes, at a point near k = (1, 0.12, 0): the conductivity mass is 0.67, and α uses ⟨√m⟩² = 0.70. Summed over the polar modes, α is 1.15, and with a mean phonon of 31 meV the length √(ħ/2mω) is 13.2 Å. The polaron is bound by 36.2 meV, and its mass is 0.84. Another valley at the zone-boundary point k = (1, 0, −0.5), 0.05 eV further from the gap, is left out.", "With so narrow a calculated gap, ε∞ and a light band's mass can be far off, and the polarons' values with them.", "The remaining notes are on the crystal's structure and ground state.", "At its size, the gap in r²SCAN+rVV10 is typically 20 to 40% too narrow, by our tests, and can be under half the real one."]}, "run_times": {"this_property": ["r²SCAN+rVV10 finite-difference Γ-point phonons with their ground state (9 atoms, 160 k-points): 88 s on 16 vCPUs (AMD EPYC).", "r²SCAN DFPT permittivity and Born charges with their ground state (9 atoms, 160 k-points, 640-point k-mesh for the density and further k-points of its own for the field's response): 97 s on 16 vCPUs (AMD EPYC).", "r²SCAN+rVV10 single point with band energies, 2 runs (9 atoms, 96 k-points): 8 s (bands at 105 k-points) and 16 s (bands at 393 k-points) on 16 vCPUs (AMD EPYC).", "r²SCAN+rVV10 single point with band energies, 4 runs (9 atoms, 96 k-points): from 9 s to 12 s (both of those: bands at 16 k-points) on 4 vCPUs (AMD EPYC), summing to 43 s.", "Together these used 59 vCPU-minutes."]}}